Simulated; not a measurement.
{"formula": "Ag3AsS4", "space_group": "Pmn2_1", "property": "point defect", "of": {"defect": "S on As's site"}, "method": {"name": "r²SCAN supercell at one k-point, searched from several starting structures in PBEsol, corrected for its size, and set against HSE06's band edges", "program": "VASP 6.6.1, with our DFT code for the band edges and the permittivity, and pydefect 0.10.1 for the correction", "known_error": "This sort of defect wasn't checked systematically, but donors' levels deeper than 0.1 eV were 0.4 eV from measured ones on average, and anion vacancies' 0.6 eV; formation energies were 0.5 eV off for Schottky and Frenkel pairs, nearly all in halides, and a like calculation of neutral oxygen vacancies was 0.8 eV off."}, "notes": ["Charges from +1 to −1 were calculated, in a supercell of 48 atoms whose images lie 9.6 Å apart. There, at one mean-value k-point, away from Γ, VASP relaxed nine defect structures with PBEsol, and then, with r²SCAN, the best at each charge that the defect held. A relaxation stops, often at its first step in the second functional, once it is predicted to gain under 4 meV more in the first or 8 meV in the second, and that gain is counted. One that runs out of steps may have up to 50 meV left. The size correction (after Kumagai and Oba) uses a static permittivity of 9.7 to 10.3 by axis.", "Only the nearest neighbours are listed, so longer bonds may be left out.", "The remaining notes are on the crystal's structure and ground state.", "r²SCAN puts Cu's and Ag's filled d levels too high, so such a compound's gap is typically 0.6 to 1.1 eV too narrow, and can close."], "values": {"host_band_gap_eV": 1.56, "stable_charges": [1, 0, -1], "transition_levels": [{"charges": "+1/0", "above_valence_band_eV": 0.73, "below_conduction_band_eV": 0.84}, {"charges": "0/-1", "above_valence_band_eV": 1.02, "below_conduction_band_eV": 0.55}], "formation_energy_with_fermi_level_at_valence_band_top_eV": {"+1": 1.03, "0": 1.76, "-1": 2.78}, "formation_energy_with_fermi_level_in_mid_gap_eV": 1.76, "growth_for_these_energies": {"favours_the_defect": "most", "chemical_potentials_from_elements_at_0_K_eV": {"S": -0.01, "As": -0.51}, "in_equilibrium_with": ["solid AgS₂ (structure by analogy)", "solid Ag₇AsS₆ from the Materials Project"]}, "opposite_growth": {"chemical_potentials_from_elements_at_0_K_eV": {"S": -0.02, "As": -0.44}, "in_equilibrium_with": ["solid Ag₃AsS₃ from the Materials Project", "solid AgAsS₂ from the Materials Project"], "adds_to_formation_energy_eV": 0.08}, "unpaired_electrons": {"+1": 0, "0": 1, "-1": 0}, "capture_of_a_carrier": {"charge_before": 1, "captures": "electron", "zero_phonon_line_eV": 0.84, "relaxation_energy_eV": 0.84, "mean_phonon_energy_meV": 28, "huang_rhys_factor": null, "classical_barrier_to_nonradiative_capture_eV": 0.0, "emission_peak_if_radiative_eV": null, "emission_width_at_300_K_eV": null}}, "structure": {"cell": {"a": 7.817, "b": 6.987, "c": 6.615}, "sites": [["Ag", "2a", 0, 0.1495, 0], ["Ag", "4b", 0.2327, 0.3096, 0.46], ["As", "2a", 0, 0.8143, 0.4792], ["S", "2a", 0, 0.1029, 0.6101], ["S", "2a", 0, 0.8132, 0.1485], ["S", "4b", 0.2294, 0.6592, 0.5839]], "relaxed_in": "r²SCAN", "starting_structure": "a measured one from the Crystallography Open Database"}, "ground_state": {"method": "r²SCAN", "program": "our DFT code", "energy_above_hull_meV_per_atom": 0, "magnetic_order": "none"}, "notes_on_the_results": {"notes": ["Aligned by the mean electrostatic potential, HSE06's valence-band top lies 0.47 eV below r²SCAN's, and its conduction-band bottom 0.25 eV above r²SCAN's, whose gap is 0.84 eV with the supercell's settings. Unless it is said below, a deep level stays put while those edges move, so its depth changes by that edge's shift.", "At a charge of +1, it has 4 S at 2.03 to 2.08 Å, where As had 4 S at 2.20 Å. At a charge of 0, with one unpaired electron and 46% of the atoms' spin on one S, it has 3 S at 2.08 to 2.11 Å, where As had 4 S at 2.20 Å. At a charge of −1, it has 3 S at 2.10 to 2.13 Å, where As had 4 S at 2.20 Å, and one S atom has moved 0.9 Å off its site.", "At a charge of +1 the defect can capture an electron from the conduction-band bottom, which frees 0.84 eV. The atoms then move, by 11.6 amu^½ Å in mass-weighted distance, and give 0.84 eV to phonons, which is more than that, so it gives off no light. Of that relaxation, 0.05 eV is the correction for the cell's size, mostly for the ions' polarisation beyond it. The motion and its forces are only those within the cell. By the forces that set off that motion, the phonons' mean energy is 28 meV, and so the Huang–Rhys factor is 30. The two states' parabolas cross 0.00 eV up, which is the classical barrier to capture without light. Any error in HSE06's gap passes into these energies. Stiff modes rule the phonons' mean energy, and far softer ones the atoms' motion, so that Huang–Rhys factor can't be trusted. In our tests in GaN, this method's emission peaks were 0.15 to 0.9 eV too low."]}, "run_times": {"this_property": ["Our DFT code, r²SCAN single point (16 atoms, 36 k-points): 10 s on 4 vCPUs (AMD EPYC).", "Our DFT code, HSE06 single point with band energies (16 atoms, 54 k-points, bands at 2 k-points): 3.8 min on 16 vCPUs (AMD EPYC).", "Our DFT code, r²SCAN single point with band energies (16 atoms, 54 k-points, bands at 4 k-points): 17 s on 4 vCPUs (AMD EPYC).", "Our DFT code, r²SCAN DFPT Γ-point phonons, permittivity and Born charges with their ground state (16 atoms, 72 k-points, 294-point k-mesh for the density and further k-points of its own for the field's response): 5.4 min on 16 vCPUs (AMD EPYC).", "pydefect, finite-size charge corrections, 9 runs: 2 to 3 s each on 4 vCPUs (AMD EPYC), summing to 22 s.", "Its runs, timed or not, include those on the perfect crystal, and any on an element, but not those behind its hull of competing phases."]}}